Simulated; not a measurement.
{"formula": "CeHf3O8", "space_group": "P-1", "property": "vacancy", "of": {"defect": "Hf vacancy", "site": ["Hf", "2i", 0.2225, 0.7101, 0.4822], "charge": 0}, "method": {"name": "r²SCAN supercell, relaxed in a fixed cell", "program": "dft", "known_error": "In 25 pure metals the vacancy's energy was 0.3 eV from the measured one on average and up to 1.1 eV off, and five vacancies other than O's in compounds with a gap were 0.2 to 1.1 eV too low; no alloy or metallic compound was checked, and of magnetic compounds only two oxides, whose O vacancies were 0.3 and 0.9 eV too high."}, "notes": ["It is in a supercell of 96 atoms that repeats every 10.9 Å.", "Without a U, a semilocal functional misjudges the 4f shell of Ce. So a vacancy that changes the number of 4f electrons may be 1 eV or more off, and in an oxide one that adds to them is probably too cheap.", "In the compound the chemical potential of Hf is at most its element's, and wherever it is lower, the vacancy costs less by as much.", "Only the neutral defect was calculated, though in a crystal with a gap a charged one may cost less.", "An element's sites are numbered in the order in which the structure lists them.", "The values leave out spin–orbit coupling.", "The remaining notes are on the crystal's structure and ground state.", "The gap in r²SCAN is typically 20 to 30% too narrow, by our tests."], "structure": {"cell": {"a": 5.239, "b": 5.429, "c": 10.404, "alpha": 89.47, "beta": 88.98, "gamma": 82.34}, "sites": [["Ce", "2i", 0.2369, 0.2131, 0.2633], ["Hf", "2i", 0.2225, 0.7101, 0.4822], ["Hf", "2i", 0.2289, 0.2222, 0.7698], ["Hf", "2i", 0.2333, 0.7095, 0.9865], ["O", "2i", 0.0119, 0.4838, 0.1216], ["O", "2i", 0.0455, 0.9601, 0.1212], ["O", "2i", 0.0505, 0.465, 0.6238], ["O", "2i", 0.065, 0.9808, 0.6203], ["O", "2i", 0.4281, 0.9067, 0.8629], ["O", "2i", 0.4434, 0.8539, 0.3464], ["O", "2i", 0.4483, 0.3687, 0.4094], ["O", "2i", 0.4683, 0.3985, 0.8906]], "relaxed_in": "r²SCAN", "starting_structure": "an ordered model of a disordered alloy, made by putting other elements into a structure from the Materials Project or the Crystallography Open Database and relaxing it with the learned potential PET-OMat"}, "values": {"formation_energy_with_its_atom_put_in_its_element_eV": 14.38, "element_as": "hcp Hf (space group P6_3/mmc)", "change_of_net_moment_muB": 0.0}, "ground_state": {"method": "r²SCAN", "program": "dft", "energy_above_hull_meV_per_atom": 62, "magnetic_order": "none"}, "notes_on_the_results": {"notes": ["Of the sites that DFT relaxed, the cheapest is Hf1. With no atom moved, it would take 20.35 eV in a run without spin, and perhaps far less with spin.", "Relaxing moves the nearest atoms: 7 O by between 0.90 Å inwards and 0.30 Å outwards. That counts only the distance from the site, and the whole move is up to 1.47 Å. The distances that shorten by 0.4 Å or more, to under 3.6 Å, are 1 O–O from 2.84 to 1.41 Å, 1 O–O from 2.48 to 1.44 Å, 1 Ce–O from 4.56 to 3.44 Å, 1 Hf–O from 4.01 to 3.16 Å, 1 Ce–O from 4.79 to 3.59 Å, 1 O–O from 2.70 to 2.30 Å and 2 more, which may include new bonds.", "The crystal's gap in r²SCAN is 2.39 eV, and the vacancy leaves 2.0 electrons in it, about 0.4 eV above the valence band. Its empty levels lie down to about 0.3 eV under the conduction band.", "A learned potential (PET-OMat) gave DFT its first guesses. It also pushed the atoms around this vacancy to look for other minima, and the lowest that it reached in that way led DFT to the form that counts. Such a search can miss a still lower one. 18 further starting structures for DFT had a new bond or two between the vacancy's anions. Those gave no clearly lower form. Also relaxed: Hf3 from a pushed guess, 0.23 eV higher (its largest move is O's 1.59 Å and its shortest new contact is O–O at 1.21 Å); Hf3 from a starting structure with bonded anions, 0.41 eV higher (its largest move is O's 1.90 Å, its shortest new contact is O–O at 1.40 Å and its highest filled level lies about 0.5 eV above the valence band); Hf1 from the undistorted crystal, 0.44 eV higher (its largest move is O's 1.38 Å, its shortest new contact is O–O at 1.42 Å and its highest filled level lies about 0.5 eV above the valence band); Hf2 from a pushed guess, 0.86 eV higher; Hf3 from a starting structure with bonded anions, 1.23 eV higher; Hf1 from a starting structure with bonded anions, 1.47 eV higher; Hf3 from a starting structure with bonded anions, 1.62 eV higher; Hf3 from a starting structure with bonded anions, 1.78 eV higher; Hf2 from a starting structure with bonded anions, 1.94 eV higher; Hf2 from a starting structure with bonded anions, 2.04 eV higher; Hf2 from a starting structure with bonded anions, 2.18 eV higher; Hf1 from a starting structure with bonded anions, 2.32 eV higher; and 8 more."]}, "run_times": {"this_property": ["The learned potential PET-OMat, relaxations of a supercell with a vacancy (95 atoms, 3 defect positions): 3.5 min on 16 vCPUs (AMD EPYC).", "r²SCAN relaxation in a fixed cell, 34 runs (8 k-points): from 9.2 min (96 atoms, 5 steps) to 2.6 h (95 atoms, 48 steps) on 16 vCPUs, summing to 29 h.", "r²SCAN single point, 64 runs: from 23 s (24 atoms, 108 k-points) to 16 min (95 atoms, 8 k-points, spin-polarised) on 16 vCPUs (AMD EPYC), summing to 9.7 h.", "r²SCAN single point (24 atoms, 32 k-points): 32 s on 4 vCPUs (AMD EPYC).", "Together these used 615 vCPU-hours.", "Its runs, timed or not, include those on the perfect crystal, but not any shared ones behind its element's energy."]}}